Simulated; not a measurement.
{"formula": "Ca2RhF8", "space_group": "C2/m", "property": "electronic permittivity and Born charges", "method": {"name": "HSE06 perturbation theory, with the ions held, on the structure from r²SCAN, in its magnetic order and averaged over that order's domains", "program": "dft", "known_error": "In our tests of HSE06 on 15 magnetic insulators, beside four in which it gave no value or didn't finish, the electronic permittivity was typically 6% from the measured one, and no crystal's mean error was much over 10%, except in two compounds of Eu, whose values were 20 and 51% too high, but no tested crystal had a moment on a 4d or 5d metal."}, "notes": ["The indices and the reflectance, at normal incidence, hold well below the gap and above the vibrations, and the polarisability is by Clausius and Mossotti's relation. A single permittivity is a mean over directions, and the single index and the reflectance follow from the mean electronic permittivity. The principal indices are listed lowest first, and the birefringence is their spread.", "Tensors have x along a and y in the plane of a and b, and a Born tensor is that of the atom at its site's listed position, with a row for each direction of the field. An element's sites are numbered in the structure's order.", "The structure's stability wasn't tested in HSE06.", "The remaining notes are on the crystal's structure and ground state.", "r²SCAN can choose the wrong magnetic order, or give one to a crystal that really has none."], "caution": "Some of these results are doubtful; see the notes after them.", "structure": {"cell": {"a": 9.57, "b": 7.263, "c": 4.509, "beta": 109.64}, "sites": [["Ca", "4i", 0.3434, 0, 0.6417], ["Rh", "2a", 0, 0, 0], ["F", "4i", 0.1217, 0, 0.7508], ["F", "4i", 0.4092, 0, 0.1916], ["F", "8j", 0.1341, 0.1813, 0.2617]], "relaxed_in": "r²SCAN", "starting_structure": "a calculated one from the Alexandria database"}, "values": {"electronic_permittivity": 2.45, "refractive_index": 1.56, "principal_refractive_indices": [1.522, 1.572, 1.596], "birefringence": 0.074, "reflectance_below_the_gap": 0.048, "electronic_polarisability_Å3_per_formula_unit": 11.5, "electronic_permittivity_tensor": [[2.54, 0, -0.03], [0, 2.32, 0], [-0.03, 0, 2.48]], "born_charges_e": [{"site": "Ca", "mean": 2.57, "tensor": [[2.76, 0, 0.1], [0, 2.4, 0], [-0.08, 0, 2.54]]}, {"site": "Rh", "mean": 3.62, "tensor": [[3.86, 0, -0.31], [0, 3.21, 0], [-0.07, 0, 3.8]]}, {"site": "F1", "mean": -1.03, "tensor": [[-1.73, 0, 0.7], [0, -0.39, 0], [0.81, 0, -0.97]]}, {"site": "F2", "mean": -1.18, "tensor": [[-1.34, 0, 0.06], [0, -0.84, 0], [0.14, 0, -1.34]]}, {"site": "F3", "mean": -1.09, "tensor": [[-0.81, -0.43, -0.35], [-0.39, -1.38, -0.53], [-0.42, -0.52, -1.06]]}]}, "ground_state": {"method": "r²SCAN", "program": "dft", "energy_above_hull_meV_per_atom": 0, "magnetic_order": "ferromagnetic", "kind_of_order_is_decided_in_this_method": false}, "notes_on_the_results": {"notes": ["Where the gap without exact exchange is narrow or closed, as it is here, HSE06's electronic permittivity can be far off.", "The remaining notes are on the crystal's structure and ground state.", "The magnetic order is undecided, since the lowest states are too close to rank with confidence.", "A distortion to a lower symmetry strains the crystal by up to 0.7% and shifts atoms by up to 0.04 Å, which is averaged out in the structure that is given.", "Without a U, the gap in r²SCAN of a compound with moments on an open d shell can be several times too narrow.", "The ground state leaves out spin–orbit coupling, which is strong on Rh, and can change or remove the moments, and with them the order and any gap."]}, "run_times": {"this_property": ["HSE06 single point (11 atoms, 60 k-points, spin-polarised): 39 s on 16 vCPUs (AMD EPYC).", "HSE06 DFPT permittivity and Born charges with their ground state (11 atoms, 60 k-points, further k-points of its own for the field's response, spin-polarised): 4.4 min on 32 vCPUs (AMD EPYC).", "Together these used 2.5 vCPU-hours."]}}